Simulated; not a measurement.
{"formula": "CaEuNBr", "space_group": "R3m", "property": "refractive index and optical absorption", "method": {"name": "r²SCAN by independent particles, moved to HSE06's gap, without excitons, local fields, phonons or spin–orbit coupling", "program": "dft", "known_error": "We have no test on magnets, and in our tests on 54 other crystals with direct gaps over 1.2 eV, it missed the refractive index measured below the gap by 3% on average."}, "notes": ["The onsets share the error of HSE06's gap. In our tests on three rock-salt chalcogenides of divalent europium, HSE06's gap was 1 to 1.5 eV narrower than the measured one, and we have no test on its other compounds.", "Coordinates of k are in the reciprocal axes of the conventional cell.", "The remaining notes are on the crystal's structure and ground state.", "r²SCAN can make the volume of a compound of divalent Eu 5% too small.", "r²SCAN puts europium's filled 4f states too high, so the real gap may be much wider than r²SCAN's.", "r²SCAN can choose the wrong magnetic order, or give one to a crystal that really has none."], "caution": "Some of these results are doubtful; see the notes after them.", "values": {"refractive_index_at_long_wavelengths": 2.54, "electronic_permittivity": 6.47, "refractive_index_at_589_nm": 2.54, "refractive_index_at_589_nm_by_polarisation": {"across c": 2.57, "along c": 2.5}, "birefringence_at_long_wavelengths": 0.252, "birefringence_at_589_nm": 0.07, "abbe_number": null, "onset_of_direct_absorption_at_1_per_μm_eV": 1.52, "onset_above_band_gap_eV": 0.06, "onset_of_direct_absorption_at_10_per_μm_eV": 1.58, "direct_absorption_at_589_nm_per_μm": 26, "efficiency_of_an_ideal_solar_cell_0.5_μm_thick_by_direct_absorption_percent": 30.3}, "structure": {"cell": {"a": 3.744, "c": 21.244}, "sites": [["Ca", "3a", 0, 0, 0], ["Eu", "3a", 0, 0, 0.4534], ["N", "3a", 0, 0, 0.7257], ["Br", "3a", 0, 0, 0.2322]], "relaxed_in": "r²SCAN", "starting_structure": "a calculated one from the Open Quantum Materials Database"}, "ground_state": {"method": "r²SCAN", "program": "dft", "energy_above_hull_meV_per_atom": 9, "magnetic_order": "ferromagnetic"}, "notes_on_the_results": {"notes": ["Every transition is moved up by 1.32 eV, which makes the least direct gap 1.52 eV, as in HSE06. The band gap in HSE06 is 1.46 eV, and without phonons nothing is absorbed between the two.", "The transition across r²SCAN's least direct gap, at the zone-boundary point k = (0, 0.5, 1), is weak: its Kane energy 2|p|²/m is 0.06 eV, as a mean over polarisations (0.10 across c and 0.00 along c). No transition at that point up to 3.0 eV higher has a mean Kane energy of 1 eV. But absorption is strong just above that gap, so the transition across the least direct gap doesn't describe the edge.", "The polarisations' onsets lie close together: their spread, from where one reaches 1 per μm to where all do, is 0.07 eV.", "Up to 9 eV, the mean ε₂, smoothed by 0.1 eV, has peaks of 6.2 at 2.0 eV, 2.1 at 3.4 eV and 4.5 at 5.7 eV.", "Light of 589 nm lies above the direct gap, so the index there is the real part of a complex one, which we haven't tested and which can change fast with the wavelength. The mean index doesn't rise from 656 nm to 486, where it is 3.04 and 1.60, so it has no Abbe number.", "Sunlight (AM1.5G) offers 30.4 mA/cm² above the band gap of 1.46 eV, of which a film 500 nm thick on a mirror, with no reflection at its front, absorbs 28.3 by direct transitions. With only the radiative loss of a perfect absorber with that gap, a film's efficiency would be 30.3%. That is as uncertain as the absorption near the edge.", "The shift exceeds the gap that it corrects, so the strength of the absorption near the edge is uncertain. Where that absorption is strong, the index is uncertain too, even at long wavelengths. In a magnet one shift for all transitions is crude, and those within an ion's own shell, which colour many such crystals, are missing. r²SCAN misplaces the f levels of Eu, so the transitions from or to them are unreliable.", "The remaining notes are on the crystal's structure and ground state.", "Another structure of this formula, one from OQMD in space group P-3m1, lies 6 meV per atom below the crystal."]}, "run_times": {"this_property": ["HSE06 single point with band energies (4 atoms, 100 k-points, bands at 4 k-points, spin-polarised): 28 s on 16 vCPUs (Intel Xeon).", "r²SCAN single point with independent-particle optics (4 atoms, 512 k-points, 58 bands, k·p interpolation between the k-points, spin-polarised): 66 s on 4 vCPUs (Intel Xeon).", "r²SCAN single point with independent-particle optics (4 atoms, 512 k-points, 1 k-point for the optics, 23 empty bands, spin-polarised): 51 s on 4 vCPUs (Intel Xeon).", "Together these used 15 vCPU-minutes."]}}